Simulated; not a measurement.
{"formula": "SrMgPdSn2", "space_group": "P4/nmm", "property": "surface energy and work function", "of": {"face": "(1 0 1)", "termination": "Sr, with MgSn at 1.02 Å beneath it as cut"}, "method": {"name": "r²SCAN on a slab", "program": "dft", "known_error": "In our r²SCAN tests, work functions were 0.2 eV too low on average and up to 0.7 (37 faces of 16 crystals), and five elements' mean surface energies within 21% of measurement; compounds' are untested."}, "notes": ["The surface stress is rough: in our test on one face of a metal, it went from 0.8 to 1.9 N/m with the mesh and the thickness.", "The cut parts a slightly buckled plane of atoms, and a face that ends in the whole plane can have very different values.", "The slab is bare and stoichiometric. A learned potential (PET-OMat) chose its cut and starting positions, from which r²SCAN relaxed it. A reconstruction may have been missed, and no other thickness was tried.", "The values leave out spin–orbit coupling."], "values": {"surface_energy_J_per_m2": 0.81, "work_function_eV": 3.12, "tensile_surface_stress_averaged_over_directions_N_per_m": 0.6, "outer_atoms_move_out_from_slab_middle_A": {"Sr": -0.34}}, "structure": {"origin_choice": 2, "cell": {"a": 4.652, "c": 11.728}, "sites": [["Sr", "2c", 0.25, 0.25, 0.2649], ["Mg", "2a", 0.75, 0.25, 0], ["Pd", "2c", 0.25, 0.25, 0.6194], ["Sn", "2b", 0.75, 0.25, 0.5], ["Sn", "2c", 0.25, 0.25, 0.8466]], "relaxed_in": "r²SCAN", "starting_structure": "a calculated one from the Open Quantum Materials Database", "slab": {"atoms": 30, "thickness_A": 13.0, "surface_cell": {"a": 4.65, "b": 12.62, "gamma": 90.0}}}, "ground_state": {"method": "r²SCAN", "program": "dft", "energy_above_hull_meV_per_atom": 8, "magnetic_order": "none"}, "notes_on_the_results": {"notes": ["The cut breaks 10.2 Sr–Mg (3.88 Å), 10.2 Sr–Sn (3.54 to 3.61 Å), 6.8 Sr–Pd (3.56 Å), 3.4 Mg–Mg (3.29 Å), 3.4 Mg–Sn (2.94 Å), 3.4 Pd–Sn (2.71 Å) and 3.4 Sn–Sn (3.29 Å) bonds per nm², for the two new faces together."]}, "run_times": {"this_property": ["The learned potential PET-OMat, first guess at the structure, which DFT may not use (10 atoms): 11 s on 4 vCPUs (AMD EPYC).", "The learned potential PET-OMat, screening and relaxations of candidate slabs, 4 runs (at most 112 atoms): from 23 s (1 face) to 3.4 min (13 faces) on 16 vCPUs, summing to 5.0 min.", "r²SCAN relaxation in a fixed cell, 4 runs (cell with vacuum): from 12 s (10 atoms, 64 k-points, 4 steps) to 68 s (30 atoms, 32 k-points, 5 steps) on 16 vCPUs, summing to 2.5 min.", "r²SCAN single point, 7 runs: from 12 s (10 atoms, 840 k-points) to 2.0 min (30 atoms, 60 k-points, cell with vacuum) on 16 vCPUs, summing to 6.0 min.", "r²SCAN single point (10 atoms, 144 k-points, cell with vacuum): 33 s on 4 vCPUs (AMD EPYC).", "Together these used 3.6 vCPU-hours.", "These runs were for 4 cuts of its faces together."]}}